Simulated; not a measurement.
{"formula": "CaGaN", "space_group": "P4/nmm", "property": "dilute substitutional solute", "of": {"solute": "O", "on_the_site_of": "N"}, "method": {"name": "r²SCAN supercell, relaxed in a fixed cell and corrected for its strain", "program": "dft", "known_error": "In pure non-magnetic metals, plain r²SCAN missed 22 measured heats of solution by 0.13 eV on average and up to 0.5, 32 changes of volume by 0.6 Å³ and up to 3.8, with transition metals' the worst, and 18 bindings with a vacancy by 0.07 eV and up to 0.2, and all three heats at saturation were 0.3 to 0.7 eV too high; no compound was checked."}, "notes": ["One atom of O took the place of one of N in a supercell of 48 atoms that repeats every 10.1 Å, and the atoms were relaxed in the fixed cell.", "Only the kinds of vacancy beside the solute were calculated, and the host's commonest may be another."], "values": {"replaces": "N", "heat_of_solution_from_its_element_eV": -4.92, "chemical_potential_of_the_replaced_atom_for_that_heat_from_its_element_eV": -1.25, "heat_of_solution_at_saturation_eV": 0.45, "change_of_volume_Å3_per_solute_atom": -3.1, "strongest_binding_with_a_neighbouring_vacancy_that_is_not_rare_at_that_chemical_potential_eV": -0.16, "that_vacancy_is_of": "N"}, "structure": {"origin_choice": 2, "cell": {"a": 3.562, "c": 7.503}, "sites": [["Ca", "2c", 0.25, 0.25, 0.1488], ["Ga", "2c", 0.25, 0.25, 0.5822], ["N", "2c", 0.25, 0.25, 0.8276]], "relaxed_in": "r²SCAN", "starting_structure": "a measured one from the Crystallography Open Database"}, "ground_state": {"method": "r²SCAN", "program": "dft", "energy_above_hull_meV_per_atom": 0, "magnetic_order": "none"}, "notes_on_the_results": {"notes": ["Its heat of solution on N is −4.92 eV, counted from O₂ molecules, so dissolving it gives off heat. That is for the growth of the host that favours the solute most, with a chemical potential, counted from the element at 0 K, of −1.25 eV for N, in equilibrium with solid CaGa₂ from the Materials Project and solid Ca₅Ga₂N₄ from the Materials Project. At saturation the heat on N is 0.45 eV, with chemical potentials, counted from the elements at 0 K, of −5.16 eV for O and −1.04 eV for N, in equilibrium with solid CaGa₂ from the Materials Project, solid CaO from the Materials Project and solid GaN from the Materials Project. The higher the heat at saturation, the less dissolves there. The other elements' sites weren't calculated, and may be cheaper.", "Relaxing moves the nearest atom, Ga, by 0.09 Å outwards. The O ends 0.03 Å off the site, and as nearest neighbours has 1 Ga at 1.90 Å. By the cell's stress and the host's bulk modulus, each atom of O would shrink the crystal by 3.1 Å³, or 19% of a mean atom's volume. This state has no moments, and no run started with one on the solute.", "Its binding energy with a vacancy of N at 3.61 Å is −0.16 eV, so they repel. There the O, which is on N, hardly moves towards the empty site or away. With other neighbours it is 1.77 eV for Ga at 1.84 Å and −0.17 eV for N at 3.56 Å. Each is counted from the solute and the vacancy in cells of their own, with every cell corrected for its strain. A lone vacancy takes 0.16 eV on N and 2.20 eV on Ga, in the growth for which the heat of solution is given. A kind that takes over 0.3 eV more than the cheapest is rare, and its binding doesn't count.", "No site between the atoms was calculated. Each cell was relaxed again after the O, or a lone vacancy's neighbour, had been pushed 0.3 Å off its place, so that no symmetry could hold it. That gained no more than 0.02 eV. A lower form may still have been missed. Zero-point motion and the entropy of vibrations are left out."]}, "run_times": {"this_property": ["Choice of a supercell: 4 s on 16 vCPUs (AMD EPYC).", "r²SCAN single point, 3 runs (6 atoms, 1,600 k-points): 12 to 13 s each on 4 vCPUs (AMD EPYC), summing to 37 s.", "r²SCAN single point, 6 runs (200 k-points): from 47 s to 2.0 min (both of those: 47 atoms) on 16 vCPUs (AMD EPYC), summing to 7.2 min.", "r²SCAN relaxation in a fixed cell, 18 runs (3×3×3 k-mesh): from 13 s (48 atoms, 5 steps) to 59 s (48 atoms, 6 steps) on 16 vCPUs (AMD EPYC), summing to 9.5 min.", "Together these used 4.5 vCPU-hours.", "Its runs, timed or not, include those on the perfect crystal, but not any shared ones behind its elements' energies and its competing phases."]}}